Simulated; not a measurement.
{"material": "amorphous SiO₂/largely crystalline HfO₂ with an oxide layer of 75% Tc and 25% Zr", "family": "dipole layers between amorphous silica and largely crystalline hafnia", "design": {"dopant": "Tc", "codopant": "Zr", "share": 25}, "added_cations_1e14_per_cm2": {"Tc": 5.44, "Zr": 1.81}, "method": "Learned potentials made this structure. NEP89 quenched the two films, and PET-MAD relaxed them, and then, with every mass set to 25 u, melted the middle of the stack at 5000 K, held it at 3200 K for 4.5 ps, cooled it to 1400 K in 9 ps and then to 100 K, and relaxed it. r²SCAN at 500 eV (PAW, Γ point, dipole correction) then relaxed it for up to 12 steps, towards 0.12 eV/Å. Atoms tagged 0 stayed where the potentials put them, and those tagged 2 moved as one body. The undoped stacks' and crystalline oxides' values were calculated beforehand in the DFT code, with the same PAW files. A threshold shift is the vacuum step of a blank, which is the same stack with a layer of HfO₂, less this stack's. In trials with Tc alone, no chain of bonds joined the silica to the hafnia in 8 of 11 cells. The shift of such a cell is that of two separate faces with the oxide between them, and not of a bonded gate stack.", "check_against_measurements": "This method missed its check: for six elements, differences between mean shifts were 0.32 V off, where 0.25 was allowed and predicting no change gives 0.44. That supports a large change's direction, and not its size. The other quantities are unchecked. No measured shift was compared for Tc. No measured shift was compared for Zr.", "limits": "There is no silicon channel, gate metal or fixed charge, and the layer was put at the interface by hand. The potentials have no explicit long-range electrostatics. PET-MAD's energies favour large dipoles more than r²SCAN's do, so it probably exaggerates differences between layers. The slab's free faces can set its gap. The melt's height is fixed by an assumed volume for each oxide, which the added thickness mostly repeats.", "note": "This is one small glass. Its step scatters from glass to glass by 0.6 to 1.2 V, depending on the layer, so only the mean of many is a prediction. A state's shares are as the DFT code divides it among the atoms, and another division would give other shares.", "zero_of_the_shifts": "The blank only adds HfO₂ to HfO₂, which should shift nothing, yet its vacuum step lies 0.26 ± 0.05 V from that of the stack with no layer, for an unknown cause. So the zero of these shifts is unsure by about that much, and those from the blank were mostly more negative than the measured ones. This layer's mean shift is negative from the blank and positive from the stack with no layer, so the calculation doesn't show which way it moves a threshold.", "r2SCAN": {"vacuum_step_hafnia_less_silica_eV": 0.59, "slab_gap_eV": 0.242, "highest_filled_state_shares": {"O": 0.95, "Si": 0.0, "Hf": 0.05, "Zr": 0.0, "Tc": 0.0}, "lowest_empty_state_shares": {"O": 0.49, "Si": 0.01, "Hf": 0.0, "Zr": 0.01, "Tc": 0.49}, "threshold_shift_V": -1.955, "largest_force_left_eV_per_angstrom": 1.318, "dopants": {"Tc": {"effective_coordination_number": 4.16, "oxygen_bond_angstrom": 1.743, "share_of_its_oxygens_on_Si": 0.11, "share_of_its_oxygens_on_Hf": 0.33}, "Zr": {"effective_coordination_number": 5.54, "oxygen_bond_angstrom": 2.099, "share_of_its_oxygens_on_Si": 0.5, "share_of_its_oxygens_on_Hf": 0.0}}, "Si_O_Si_bridges": 44, "oxygens_on_one_Si": 8, "O_O_bonds": 0}, "structure_from_the_learned_potentials": {"cell_angstrom": [10.5, 10.5, 32.0], "elements": "O O O O O Si Si O Si Si Si Si O O O O O O Si O O O Si O Si Si O Si Si O O O O O O Si O O O O Si O O O O Si Si Si O O O Si Si Si O O O O O O O Si O O O Si O O Si Si O O Hf O O O Hf Hf O O O O Hf O O Hf O O Hf O Hf O O O Hf O O O O O Hf Hf O O O O O O O Hf O O O O O O O Hf Hf Hf Hf O O O O O Hf O O Hf Hf O O Hf Hf O O Hf Hf O Hf Hf O O O O O O O O O O Zr Zr O Tc O O Tc O O O O O O O Tc O O O O O Tc Tc Tc O O", "tags": "000111011101001011000011101100111010001100010100101011000010011110001111122112112121112111222211122221122222211211121122211122222212112112111221111111111111111111111111111111111", "positions_angstrom": [[0.65, 7.372, 8.822], [7.923, 1.244, 9.051], [8.606, 9.774, 6.038], [9.44, 2.119, 14.973], [2.976, 8.105, 11.65], [7.343, 7.162, 10.113], [7.054, 9.508, 6.48], [7.117, 5.912, 11.277], [8.578, 2.696, 9.341], [5.401, 6.119, 11.199], [3.577, 5.791, 7.413], [0.868, 5.608, 12.38], [9.646, 9.429, 8.345], [1.666, 3.479, 5.486], [8.733, 7.936, 10.326], [0.365, 2.667, 7.584], [10.459, 4.093, 16.231], [2.144, 5.247, 11.461], [6.63, 6.561, 7.216], [2.725, 1.775, 7.107], [2.504, 6.864, 6.813], [7.392, 6.573, 8.66], [2.166, 0.705, 12.466], [1.066, 1.533, 11.65], [4.302, 1.367, 14.256], [6.426, 0.661, 8.788], [5.717, 0.507, 10.253], [1.145, 1.946, 10.095], [10.016, 9.482, 6.777], [9.395, 3.806, 5.713], [10.13, 2.474, 9.832], [10.022, 5.095, 11.642], [5.729, 7.471, 10.289], [0.58, 0.2, 6.594], [5.234, 9.274, 12.276], [1.262, 1.297, 7.597], [8.175, 3.65, 8.026], [7.003, 2.709, 5.787], [7.903, 3.272, 10.698], [4.567, 4.85, 10.648], [0.353, 3.848, 6.437], [1.536, 0.612, 9.026], [5.041, 6.431, 7.504], [3.369, 0.434, 11.398], [3.737, 4.37, 6.667], [4.203, 8.101, 12.739], [5.783, 1.675, 6.096], [3.136, 2.977, 6.102], [4.582, 2.803, 15.014], [4.432, 2.27, 5.369], [1.532, 9.801, 12.951], [7.929, 3.869, 6.439], [2.952, 4.612, 10.219], [1.435, 8.524, 11.948], [6.676, 9.743, 8.053], [6.801, 7.912, 6.311], [5.627, 1.62, 7.73], [6.175, 0.134, 5.654], [6.491, 4.057, 13.39], [0.434, 5.36, 7.054], [0.163, 8.031, 6.361], [10.123, 8.433, 9.533], [0.534, 9.043, 10.71], [5.277, 1.268, 12.927], [0.751, 7.216, 12.597], [0.928, 6.899, 7.267], [2.892, 5.455, 8.844], [7.207, 5.324, 6.329], [4.962, 0.254, 11.66], [10.237, 5.032, 14.958], [2.329, 3.113, 9.958], [8.892, 4.757, 14.124], [0.216, 3.694, 19.942], [1.463, 0.033, 24.618], [10.208, 8.138, 26.628], [3.828, 9.998, 17.926], [7.363, 2.428, 18.925], [3.21, 1.449, 25.102], [5.702, 2.06, 20.308], [3.721, 6.333, 19.562], [6.712, 0.079, 26.573], [9.307, 9.171, 16.568], [10.208, 6.698, 25.105], [9.449, 3.206, 18.373], [1.439, 7.19, 20.78], [7.99, 4.94, 21.193], [4.959, 7.812, 24.815], [3.346, 9.15, 22.834], [1.508, 1.601, 22.088], [5.765, 1.312, 17.975], [4.96, 9.286, 26.203], [8.471, 5.284, 24.619], [3.21, 0.08, 26.575], [8.457, 7.81, 24.817], [10.408, 7.317, 19.397], [3.512, 1.567, 22.731], [10.244, 7.561, 23.089], [6.706, 8.138, 26.631], [4.959, 2.564, 24.811], [6.711, 5.328, 26.574], [4.96, 4.035, 26.202], [2.655, 5.364, 21.302], [0.609, 1.653, 20.253], [10.213, 5.329, 26.578], [3.21, 5.33, 26.576], [3.211, 8.14, 26.629], [8.471, 0.032, 24.619], [1.462, 5.282, 24.619], [10.212, 0.078, 26.576], [1.614, 8.217, 22.526], [4.783, 10.19, 20.492], [8.46, 2.561, 24.816], [4.348, 4.455, 21.535], [10.276, 1.669, 23.037], [8.805, 10.294, 22.014], [1.459, 7.811, 24.818], [3.329, 4.656, 17.232], [8.428, 8.328, 22.514], [3.208, 6.7, 25.104], [6.707, 6.699, 25.105], [1.46, 9.285, 26.204], [7.572, 6.551, 22.188], [4.419, 0.189, 15.312], [1.241, 6.663, 17.81], [4.965, 0.036, 24.618], [10.212, 2.888, 26.626], [8.46, 9.284, 26.204], [6.708, 2.89, 26.628], [1.463, 2.561, 24.814], [1.462, 4.034, 26.203], [8.378, 1.776, 22.244], [3.212, 2.889, 26.628], [6.503, 8.81, 22.858], [5.2, 2.818, 22.074], [6.709, 1.451, 25.103], [9.192, 8.323, 20.618], [7.03, 3.54, 22.375], [8.463, 4.034, 26.203], [5.051, 10.001, 22.63], [6.454, 1.192, 22.934], [10.014, 10.314, 20.298], [10.211, 1.448, 25.102], [4.961, 5.285, 24.617], [6.026, 6.24, 18.126], [10.137, 6.63, 15.481], [2.76, 1.495, 13.734], [9.718, 5.51, 20.157], [0.255, 9.234, 18.847], [3.635, 7.334, 17.047], [0.625, 1.343, 16.952], [4.895, 6.623, 12.62], [1.428, 9.007, 15.725], [8.272, 4.432, 12.234], [3.458, 9.057, 16.017], [9.664, 8.99, 13.982], [7.006, 7.571, 17.798], [2.826, 6.57, 22.893], [6.676, 8.048, 16.187], [9.767, 2.276, 16.636], [1.582, 3.644, 21.669], [7.02, 3.651, 16.231], [0.978, 4.988, 13.88], [8.38, 1.296, 20.166], [5.253, 5.551, 15.379], [8.691, 7.078, 18.066], [3.265, 1.726, 19.314], [10.264, 8.435, 15.435], [7.136, 4.241, 19.563], [9.325, 3.424, 21.433], [1.071, 10.067, 21.612], [1.824, 4.777, 19.378], [8.352, 1.399, 17.232], [4.528, 0.66, 19.057], [5.891, 4.058, 15.043], [2.88, 6.036, 18.076], [6.584, 8.856, 18.829], [3.73, 8.231, 14.249]]}, "structure_after_r2SCAN": {"cell_angstrom": [10.5, 10.5, 32.0], "elements": "O O O O O Si Si O Si Si Si Si O O O O O O Si O O O Si O Si Si O Si Si O O O O O O Si O O O O Si O O O O Si Si Si O O O Si Si Si O O O O O O O Si O O O Si O O Si Si O O Hf O O O Hf Hf O O O O Hf O O Hf O O Hf O Hf O O O Hf O O O O O Hf Hf O O O O O O O Hf O O O O O O O Hf Hf Hf Hf O O O O O Hf O O Hf Hf O O Hf Hf O O Hf Hf O Hf Hf O O O O O O O O O O Zr Zr O Tc O O Tc O O O O O O O Tc O O O O O Tc Tc Tc O O", "tags": "000111011101001011000011101100111010001100010100101011000010011110001111122112112121112111222211122221122222211211121122211122222212112112111221111111111111111111111111111111111", "positions_angstrom": [[0.65, 7.372, 8.822], [7.923, 1.244, 9.051], [8.606, 9.774, 6.038], [8.579, 2.918, 14.154], [2.939, 8.078, 11.502], [7.391, 7.071, 10.151], [7.054, 9.508, 6.48], [7.126, 5.796, 11.26], [8.556, 2.707, 9.36], [5.44, 6.054, 11.212], [3.577, 5.791, 7.413], [0.799, 5.625, 12.342], [9.646, 9.429, 8.345], [1.666, 3.479, 5.486], [8.773, 7.875, 10.328], [0.365, 2.667, 7.584], [9.694, 4.445, 15.95], [2.138, 5.224, 11.514], [6.63, 6.561, 7.216], [2.725, 1.775, 7.107], [2.504, 6.864, 6.813], [7.392, 6.573, 8.66], [2.212, 0.719, 12.443], [1.083, 1.545, 11.66], [4.396, 1.294, 14.206], [6.426, 0.661, 8.788], [5.731, 0.467, 10.236], [1.13, 1.952, 10.103], [10.016, 9.482, 6.777], [9.395, 3.806, 5.713], [10.112, 2.457, 9.83], [10.041, 4.885, 11.655], [5.785, 7.426, 10.325], [0.58, 0.2, 6.594], [5.162, 9.247, 12.266], [1.262, 1.297, 7.597], [8.175, 3.65, 8.026], [7.003, 2.709, 5.787], [7.857, 3.288, 10.687], [4.555, 4.814, 10.644], [0.353, 3.848, 6.437], [1.536, 0.612, 9.026], [5.041, 6.431, 7.504], [3.393, 0.485, 11.347], [3.737, 4.37, 6.667], [4.11, 8.061, 12.654], [5.783, 1.675, 6.096], [3.136, 2.977, 6.102], [4.757, 2.681, 15.04], [4.432, 2.27, 5.369], [1.615, 9.793, 12.894], [7.929, 3.869, 6.439], [2.934, 4.622, 10.239], [1.426, 8.552, 11.856], [6.676, 9.743, 8.053], [6.801, 7.912, 6.311], [5.627, 1.62, 7.73], [6.175, 0.134, 5.654], [6.219, 4.313, 13.261], [0.434, 5.36, 7.054], [0.163, 8.031, 6.361], [10.122, 8.438, 9.536], [0.534, 9.146, 10.648], [5.357, 1.255, 12.863], [0.641, 7.244, 12.363], [0.928, 6.899, 7.267], [2.892, 5.455, 8.844], [7.207, 5.324, 6.329], [4.968, 0.228, 11.634], [9.909, 5.607, 14.816], [2.307, 3.128, 9.944], [8.62, 5.701, 13.872], [-0.236, 3.266, 19.594], [1.128, -0.619, 24.201], [9.872, 7.486, 26.211], [3.507, 10.039, 17.715], [6.956, 2.156, 18.51], [2.875, 0.797, 24.685], [5.346, 1.668, 20.112], [3.391, 5.689, 19.274], [6.377, -0.572, 26.156], [9.088, 9.685, 16.462], [9.873, 6.046, 24.688], [9.032, 2.88, 17.825], [1.071, 6.734, 20.421], [7.538, 4.556, 20.858], [4.624, 7.16, 24.398], [3.005, 8.644, 22.414], [1.146, 1.134, 21.672], [5.217, 1.402, 17.702], [4.625, 8.634, 25.786], [8.136, 4.632, 24.202], [2.874, -0.572, 26.158], [8.121, 7.158, 24.4], [10.055, 6.866, 19.112], [3.126, 1.05, 22.407], [9.899, 7.114, 22.712], [6.371, 7.486, 26.214], [4.624, 1.912, 24.394], [6.376, 4.677, 26.157], [4.625, 3.383, 25.785], [2.265, 4.858, 20.944], [0.166, 1.225, 19.835], [9.877, 4.677, 26.161], [2.875, 4.678, 26.159], [2.875, 7.488, 26.212], [8.136, -0.62, 24.202], [1.127, 4.63, 24.202], [9.877, -0.574, 26.159], [1.268, 7.76, 22.189], [4.258, 9.875, 20.164], [8.125, 1.909, 24.399], [3.904, 3.874, 21.236], [9.906, 1.176, 22.607], [8.346, 9.917, 21.537], [1.124, 7.159, 24.401], [2.973, 4.356, 16.848], [8.082, 7.967, 22.246], [2.873, 6.048, 24.687], [6.372, 6.048, 24.688], [1.125, 8.633, 25.787], [7.263, 6.13, 21.932], [4.486, 0.039, 15.146], [0.842, 6.218, 17.476], [4.629, -0.615, 24.201], [9.877, 2.236, 26.209], [8.125, 8.632, 25.787], [6.373, 2.238, 26.21], [1.128, 1.909, 24.398], [1.127, 3.382, 25.786], [8.012, 1.395, 21.856], [2.877, 2.237, 26.211], [6.126, 8.348, 22.368], [4.788, 2.423, 22.094], [6.374, 0.799, 24.686], [8.844, 7.861, 20.312], [6.641, 3.128, 22.042], [8.128, 3.382, 25.786], [4.683, 9.527, 22.182], [6.104, 0.717, 22.547], [9.604, 9.884, 19.902], [9.876, 0.796, 24.685], [4.626, 4.633, 24.2], [5.745, 6.599, 18.537], [10.074, 7.126, 15.476], [2.858, 1.53, 13.676], [9.187, 5.082, 19.647], [-0.123, 8.758, 18.464], [3.233, 7.063, 17.011], [-0.226, 1.675, 15.745], [4.856, 6.614, 12.58], [1.462, 9.324, 15.877], [8.308, 4.268, 12.384], [3.68, 8.854, 16.002], [9.908, 9.355, 13.988], [6.654, 7.775, 17.766], [2.456, 6.059, 22.504], [5.755, 8.198, 16.28], [8.958, 2.674, 15.901], [1.11, 3.188, 21.258], [6.703, 4.513, 16.046], [0.764, 5.247, 13.94], [8.04, 1.027, 19.693], [4.441, 5.579, 14.984], [8.254, 7.101, 17.542], [2.798, 1.617, 19.383], [10.282, 8.92, 15.566], [6.665, 3.899, 19.182], [8.923, 3.086, 21.094], [0.672, 9.623, 21.212], [1.341, 4.368, 19.002], [7.494, 1.823, 16.303], [4.133, 0.685, 18.976], [5.541, 4.318, 14.854], [2.476, 5.634, 17.808], [6.74, 9.19, 18.709], [3.506, 8.141, 14.118]]}, "run_times": ["melt and quench of 2 cells with the learned potential PET-MAD, 64 runs (177 atoms): 2,389 to 5,946 s each on 4 vCPUs (AMD EPYC, Intel Xeon).", "r²SCAN relaxation, 128 runs (177 atoms): 175 to 1,146 s each on 16 vCPUs (AMD EPYC, Intel Xeon).", "HSE06 single point, 2 runs (177 atoms): 829 to 1,433 s each on 16 vCPUs (AMD EPYC, Intel Xeon)."]}